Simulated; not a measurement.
{"material": "Ni₂In with Ag on 6 of 16 Ni sites and Al on 2 of 8 In sites", "family": "alloyed compounds of solder joints and wire bonds", "design": {"compound": "Ni2In", "pad_additive": "Ag", "pad_percent": 40, "solder_additive": "Al", "solder_percent": 20}, "formula": "Ni5Ag3In3Al", "started_from": "a measured structure of the plain compound (source paper unknown; Crystallography Open Database 7063465)", "space_group_of_that_start": "P6_3/mmc", "method": "r²SCAN, at 0 K, with the cell and atoms relaxed and without spin–orbit coupling", "check_against_measurements": {"summary": "For plain compounds the change of volume passed its check against diffraction, where differences between two missed by 1.6 percentage points (root mean square, 106 crystals), or 2.1 for those of Fe and Co (19). So did an additive's effect on it in alloys without Fe or Co, missing by 0.8 in 10 series. The heat was compared with calorimetry on 52 crystals, and on 11 additions, whose effects it missed by 3.7 kJ for each mole of atoms, against a bar of 2.5, and the energy above rivals is unchecked.", "properties": {"change of volume": {"bar": "missed, with an error in an additive's effect of 1.01 percentage points in alloys with Fe or Co, the only ones that missed, against a bar of 1 and 1.7 for predicting no change", "least_change_taken_as_resolved": "2.2 percentage points"}, "heat of reaction": {"bar": "missed, with an error in a change of 11 kJ for each mole of atoms, against a bar of 8 and 27 for predicting no change", "least_change_taken_as_resolved": "11.1 kJ/mol of atoms"}}}, "warnings": "The compound is in the lowest of the ordered structures that were tried, which isn't always the one that is known, and it may form only when hot or under pressure. Most measured compounds of Cu, Ni, Fe and Co give out more heat than is calculated, so a positive heat needn't mean that one doesn't form. The rivals are the elements and a list of binary compounds, calculated in the same way, with no solid solutions or ternary compounds. Phonons aren't tested.", "volume_change_on_forming_from_the_solid_elements_percent": -10.77, "heat_of_formation_kJ_per_mole_of_atoms": -7.24, "energy_above_its_rivals_kJ_per_mole_of_atoms": 15.9, "rivals_lowest_mixture_by_shares_of_the_atoms": {"Ag": 0.25, "Ni3Al": 0.083, "Ni5Al3": 0.167, "NiIn": 0.5}, "largest_move_of_an_atom_on_relaxing_angstrom": 0.95, "largest_strain_of_the_cells_shape_percent": 2.3, "passes_the_test_of_stability": false, "test_of_stability": "On relaxing, no atom moves by over 0.6 Å and the cell's shape strains by at most 12%. The crystal also lies at most 5 kJ for each mole of atoms above its rivals, or, if the compound without additives already lies above its own rivals, at most 5 kJ more than that.", "volume_cubic_angstrom_per_atom": 14.811, "density_g_per_cm3": 9.236, "structure_before_relaxing": {"cell_angstrom": [[6.9176, 0.0, 0.0], [-1.3739, 6.7798, 0.0], [-2.7719, -3.3899, 7.5845]], "symbols": ["Ag", "Ag", "Ni", "Ag", "Al", "In", "Ni", "Ag", "Ni", "Ni", "In", "In", "Ni", "Ag", "Ni", "Ni", "In", "In", "Ni", "Ag", "Ni", "Ni", "In", "Al"], "fractional_positions": [[0.0, 0.0, 0.0], [0.25, 0.75, 0.0], [0.29167, 0.04167, 0.33333], [0.70833, 0.95833, 0.16667], [0.54167, 0.79167, 0.33333], [0.45833, 0.20833, 0.16667], [-0.0, -0.0, 0.5], [0.25, 0.75, 0.5], [0.29167, 0.04167, 0.83333], [0.70833, 0.95833, 0.66667], [0.54167, 0.79167, 0.83333], [0.45833, 0.20833, 0.66667], [0.5, 0.5, 0.0], [0.75, 0.25, 0.0], [0.79167, 0.54167, 0.33333], [0.20833, 0.45833, 0.16667], [0.04167, 0.29167, 0.33333], [0.95833, 0.70833, 0.16667], [0.5, 0.5, 0.5], [0.75, 0.25, 0.5], [0.79167, 0.54167, 0.83333], [0.20833, 0.45833, 0.66667], [0.04167, 0.29167, 0.83333], [0.95833, 0.70833, 0.66667]]}, "structure_after_relaxing": {"cell_angstrom": [[6.9236, -0.125, 0.065], [-1.4977, 6.826, -0.0331], [-2.6424, -3.3724, 7.536]], "symbols": ["Ag", "Ag", "Ni", "Ag", "Al", "In", "Ni", "Ag", "Ni", "Ni", "In", "In", "Ni", "Ag", "Ni", "Ni", "In", "In", "Ni", "Ag", "Ni", "Ni", "In", "Al"], "fractional_positions": [[-0.00342, -0.00459, -0.00544], [0.2565, 0.7471, 0.01302], [0.3165, 0.02403, 0.33677], [0.69574, 0.97224, 0.17419], [0.58077, 0.74326, 0.34377], [0.4446, 0.24058, 0.16432], [-0.01392, -0.02194, 0.49537], [0.26239, 0.75766, 0.49382], [0.28398, -0.01217, 0.81618], [0.68875, 0.96961, 0.65619], [0.53543, 0.73805, 0.80907], [0.43087, 0.23636, 0.67416], [0.51279, 0.51088, 0.01733], [0.74386, 0.24985, -0.01289], [0.83209, 0.51947, 0.35681], [0.21323, 0.4826, 0.17439], [0.09967, 0.28935, 0.36635], [0.943, 0.70536, 0.16875], [0.52224, 0.50472, 0.49544], [0.73978, 0.2369, 0.50227], [0.8175, 0.53649, 0.81684], [0.11904, 0.54382, 0.66855], [0.07596, 0.27884, 0.82419], [0.90259, 0.75154, 0.65051]]}, "additives_sites": "One ordered arrangement, the lowest that the learned potential PET-MAD found on relaxing candidates. It also gave the starting volume.", "run_times": ["search of arrangements with the learned potential PET-MAD (24 atoms): 153 s on 16 vCPUs (AMD EPYC).", "r²SCAN relaxation of the cell, 2 runs (24 atoms): 3,311 to 4,869 s each on 16 vCPUs (Intel Xeon).", "r²SCAN bands in the DFT code (24 atoms): 276 s on 16 vCPUs (AMD EPYC)."]}